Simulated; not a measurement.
{"formula": "FrCuAm2S4", "space_group": "Cmcm", "property": "relaxed structure and formation energy", "method": {"name": "r²SCAN+rVV10", "program": "dft", "known_error": "On compounds of Pa to Cm in our tests, with or without rVV10, it missed over 50 measured formation enthalpies by 0.07 to 0.08 eV per atom and 147 volumes by 2.2% on average."}, "notes": ["DFT took every step of the relaxation. No distortion of lower symmetry was looked for, except any that an order of spins or orbitals brings, so the crystal may be unstable against one.", "The values with spin–orbit coupling rest on a further run, with no atom moved and the spins started along c. All the others leave it out. With Pa to Cm we haven't tested the coupling's effect on the formation energy against measurement, and it can differ much between functionals and between programs.", "The hull is built from a list of measured and predicted phases of these elements, in the same method. Most of those were relaxed by a learned potential and then loosely by DFT, which in a few left the potential's cell as it was.", "The density takes Am's mass number as 243.", "The states at the Fermi level are averaged over about 0.1 eV.", "A label such as S1 counts that element's sites, in the structure's order.", "Our list of phases has no other structure of this formula, so none was compared.", "Nearly all the compounds of Am and Fr from which the hull is built are copies of like elements' compounds, so a missing competing phase is likelier than usual.", "A partly filled 5f shell has several states in r²SCAN, and a calculation can end in one that is up to 0.1 eV per atom above the lowest, with another gap and another ranking of the magnetic orders. In our tests, r²SCAN's volumes for metals with moments on americium ran from 4 to 15% too large. In our tests against measurement, r²SCAN bound trivalent americium too weakly, by about 0.8 eV for each Am atom, and tetravalent by 0.4. So it can make americium divalent where it really isn't.", "The moments on americium are the spins alone, without the orbital moment. In trivalent americium, the usual kind, the orbital moment cancels the spin, so americium may really have no moment.", "Francium and americium have no stable isotopes, so this crystal is radioactive.", "DFT can miss strong correlation in the 5f bands of americium, so the real states at the Fermi level may be quite different.", "r²SCAN+rVV10 can give a metal moments that are too large, or that the real one lacks, and can choose the wrong order."], "caution": "Some of these results are doubtful; see the notes after them.", "values": {"formation_energy_eV_per_atom": -1.652, "energy_above_hull_meV_per_atom": 0, "band_gap_eV": 0.0, "states_at_fermi_level_per_eV_per_atom": 0.63, "unenhanced_sommerfeld_coefficient_mJ_per_K2_per_mol_of_atoms": 1.47, "density_g_per_cm3": 7.4, "volume_Å3_per_atom": 25.27, "magnetic_order": "ferromagnetic", "kind_of_order_is_decided_in_this_method": true, "net_moment_μB_per_formula_unit": 12.0, "formation_energy_with_spin_orbit_eV_per_atom": -1.674, "band_gap_with_spin_orbit_eV": 0.0, "states_at_fermi_level_with_spin_orbit_per_eV_per_atom": 0.82, "dimensions_of_bonding": 3, "is_polar": false, "nearest_neighbours_Å": {"Cu–S": 2.31, "Am–S": 2.76, "Fr–S": 3.42}, "neighbours": {"Fr": "8 S (2 at 3.42, 4 at 3.50 and 2 at 3.77 Å) [1 more S at 4.41 Å]", "Cu": "4 S (2 at 2.31 and 2 at 2.33 Å) [CuS₄ tetrahedron, angles 105 to 121°]", "Am": "6 S (3 at 2.76, 1 at 2.79 and 2 at 2.90 Å) [AmS₆ octahedron, angles 82 to 99°]", "S1": "4 Am at 2.90 Å and 2 Fr at 3.77 Å", "S2": "2 Cu at 2.33 Å (121° apart), 2 Am at 2.76 Å and 2 Fr at 3.42 Å", "S3": "1 Cu at 2.31 Å, 3 Am (2 at 2.76 and 1 at 2.79 Å) and 2 Fr at 3.50 Å"}, "shortest_distances_of_other_pairs_Å": {"Cu–Am": 3.42, "Fr–Cu": 3.83}, "lowest_mixture_of_other_formulas": [{"formula": "Am3S4", "space_group": "I-43d", "share_of_atoms": 0.438, "formation_energy_eV_per_atom": -2.194, "structure_is_by_analogy": true}, {"formula": "FrCuAmS3", "space_group": "Cmcm", "share_of_atoms": 0.375, "formation_energy_eV_per_atom": -1.379, "structure_is_by_analogy": true}, {"formula": "FrCuS", "space_group": "Cmcm", "share_of_atoms": 0.188, "formation_energy_eV_per_atom": -0.848, "structure_is_by_analogy": true}], "energy_above_that_mixture_meV_per_atom": -15}, "structure": {"cell": {"a": 4.058, "b": 14.314, "c": 13.924}, "sites": [["Fr", "4c", 0, 0.1012, 0.25], ["Cu", "4c", 0, 0.8285, 0.25], ["Am", "8f", 0, 0.3662, 0.0565], ["S", "4a", 0, 0, 0], ["S", "4c", 0, 0.4092, 0.25], ["S", "8f", 0, 0.2548, 0.6082]], "relaxed_in": "r²SCAN+rVV10", "before_relaxation": {"source": "a guess, made by putting other elements into another crystal's structure, with its cell estimated from like compounds, by learned potentials and a fit to DFT's volumes", "space_group": "Cmcm", "cell": {"a": 4.115, "b": 14.424, "c": 14.088}, "sites": [["Fr", "4c", 0, 0.1049, 0.25], ["Cu", "4c", 0, 0.8329, 0.25], ["Am", "8f", 0, 0.3658, 0.0607], ["S", "4a", 0, 0, 0], ["S", "4c", 0, 0.4174, 0.25], ["S", "8f", 0, 0.2561, 0.6083]]}}, "notes_on_the_results": {"notes": ["Through its 4 S, Cu shares edges with 4 Am, and corners with 2 Cu (Cu–S–Cu 121°) and 2 Am. Through its 6 S, Am shares edges with 2 Cu and 5 Am, and corners with 1 Cu and 3 Am (Am–S–Am 154 to 180°). That count leaves out Fr.", "The formation energy is relative to bcc Fr (a calculated form, as the solid has never been made), fcc Cu, double hcp Am (antiferromagnetic in r²SCAN+rVV10, unlike the real metal) and orthorhombic S₈.", "The relaxed crystal is itself among the listed phases, one built by analogy with a form of CsSm₂CuS₄.", "Spin–orbit coupling's change in the states at the Fermi level is so large that it may come from a sharp peak in the density of states, and is then unreliable."]}, "run_times": {"relaxation_and_ground_state": ["r²SCAN+rVV10 single point (16 atoms, 24 k-points, spin-polarised): 4.2 min on 4 vCPUs (Intel Xeon).", "r²SCAN+rVV10 single point, 16 runs (spin-polarised): from 53 s (16 atoms, 80 k-points, light settings) to 8.1 min (32 atoms, 108 k-points) on 16 vCPUs (Intel Xeon), summing to 52 min.", "r²SCAN+rVV10 relaxation, 2 runs (spin-polarised): 6.4 min (16 atoms, 96 k-points, 7 steps) and 8.6 min (32 atoms, 48 k-points, 6 steps) on 16 vCPUs (Intel Xeon).", "r²SCAN+rVV10 single point with band energies, 2 runs (16 atoms, 240 k-points, spin-polarised): 2.0 min (bands at 11 k-points) and 4.5 min (bands at 130 k-points) on 16 vCPUs (Intel Xeon).", "r²SCAN+rVV10 single point with density of states (16 atoms, 81 k-points, 648-point k-mesh for the density of states, spin-polarised): 80 s on 16 vCPUs (Intel Xeon).", "r²SCAN+rVV10+SOC single point with density of states (16 atoms, 81 k-points, 648-point k-mesh for the density of states): 23 min on 16 vCPUs (Intel Xeon).", "Together these used 27 vCPU-hours."]}}